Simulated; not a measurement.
{"formula": "BaNiAs", "space_group": "Pnma", "property": "optical response and colour of a metal", "method": {"name": "r²SCAN+rVV10", "program": "dft", "known_error": "In our tests on 21 metals, its reflectance near 633 nm missed the measured one by 4 percentage points in the median, but by 19 to 28 in copper, TiN and AuAl₂, and in an earlier test by 38 in VN."}, "notes": ["The spectrum is that of independent particles, without local fields or spin–orbit coupling. The free electrons' damping isn't calculated, but taken as 0.1 eV. The transitions between bands are smeared by 0.1 eV, and their lifetimes, which would smooth peaks and dips, are left out.", "A reflectance is a flat surface's at normal incidence, and the colour is that of its mirror reflection in daylight. They and ε are means over polarisations. The film is free-standing and has that mean ε, and the sunlight is AM1.5G. The sphere is far smaller than the wavelength, and a value for a range is a mean over photon energy.", "The lowest plasmon is taken as the first energy at which ε₁ rises through zero with an ε₂ under 2, or under 5 if that zero is sharp. The strongest peak of energy loss can lie far higher. Over 8 eV ε₁ often grazes zero, so the plasmon can be many eV wide, and another zero could have counted. Its energy hasn't been tested against measurement."], "caution": "The crystal's structure or ground state is in some doubt; see the notes after the results.", "values": {"unscreened_plasma_energy_of_free_electrons_eV": 2.02, "least_unscreened_plasma_energy_over_polarisations_eV": 0.97, "polarisation_of_plasmon_and_onset": "along b", "lowest_plasmon_eV": 10.96, "interband_onset_eV": null, "reflectance_percent": {"450 nm": 32, "550 nm": 35, "633 nm": 40, "650 nm": 41}, "permittivity_at_633_nm": {"ε1": 3.0, "ε2": 11}, "interband_ε2": {"0.5 eV": 4.7, "0.75 eV": 16, "1 eV": 14, "1.25 eV": 11, "1.5 eV": 13, "2 eV": 10, "3 eV": 6.9, "5 eV": 5.2}, "colour_CIELAB": {"L*": 67, "a*": 3, "b*": 6, "C*": 6}, "sunlight_absorbed_by_an_opaque_piece_percent": 61, "daylight_through_a_10_nm_film_percent": 46, "width_of_hyperbolic_range_eV": 0.17, "absorption_of_a_small_sphere_in_water_um2_per_um3": {"400 to 700 nm": 19, "700 to 1350 nm": 5.6}, "mean_interband_ε2_from_800_to_2500_nm": 13}, "structure": {"cell": {"a": 7.671, "b": 4.112, "c": 9.488}, "sites": [["Ba", "4c", 0.0148, 0.25, 0.2027], ["Ni", "4c", 0.404, 0.25, 0.9844], ["As", "4c", 0.2072, 0.25, 0.5489]], "relaxed_in": "r²SCAN+rVV10", "starting_structure": "a calculated one from the Alexandria database"}, "ground_state": {"method": "r²SCAN+rVV10", "program": "dft", "energy_above_hull_meV_per_atom": 60, "magnetic_order": "none"}, "notes_on_the_results": {"notes": ["The free electrons' plasma energy is 2.02 eV (1.1 along a, 3.2 along b and 1.0 along c). The plasmon is given for light polarised along b, where the crystal conducts best. That polarisation's ε₁ first rises through zero at 0.55 eV, but with an ε₂ of 11 that is too damped to count as a plasmon. The lowest zero that is sharp, or has little loss, is the plasmon at 10.96 eV.", "Up to 8 eV, the mean ε₂ of the transitions between bands has local peaks of 17 at 0.8 eV and 6.6 at 6.4 eV. For light polarised along b, the ε₂ of the transitions between bands is already over 1 at 0.3 eV, the lowest energy that is looked at, so no onset is given. A clear window, in which it stays under 1 just above the plasmon, is looked for only where the plasmon lies under 5 eV.", "At 633 nm, by axis, ε is 5.9 + 8.4i along a, −1.4 + 12i along b and 4.4 + 11i along c. Depending on the polarisation, it reflects 33% along a, 48% along b and 39% along c, a contrast of 15 points.", "The absorption of a small sphere of it in water has no strong, clear peak between 0.5 and 5 eV, but rises to 58 μm² per μm³ by 5 eV. The sphere's plasmon needs ε₁ near −3.5 and a small ε₂.", "From 0.32 eV to 0.49 eV the crystal is hyperbolic: ε₁ is negative for one polarisation and positive for another, and in both larger in size than ε₂. The loss matters least at 0.37 eV, where ε is 7.7 + 5.6i along a, −48 + 23i along b and 11 + 4.9i along c. Its lower end is set by the positive ε₁, and just beyond it ε is 6.7 + 6.9i along c. Its upper end is set by the negative ε₁, and just beyond it ε is −10 + 12i along b.", "The remaining notes are on the crystal's structure and ground state.", "Another structure of this formula, one built by analogy with a form of BaPtAs, in space group P2_13, lies 17 meV per atom below the crystal."]}, "run_times": {"this_property": ["r²SCAN+rVV10 single point with independent-particle optics (12 atoms, 216 k-points, 108-point k-mesh for the optics, 211 bands, k·p interpolation between the k-points): 52 s on 16 vCPUs (Intel Xeon)."]}}